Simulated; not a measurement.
{"formula": "Ca2RhCu", "space_group": "P2_1/m", "property": "plasma frequency and Fermi velocity", "method": {"name": "r²SCAN", "program": "The DFT code and BoltzTraP2 26.3.1", "known_error": "In our tests on 28 metals, its plasma frequencies missed the measured ones by 13% in the median and were mostly too high, most of all in the magnets Fe and FeSn, at 1.7 and 2.6 times the measured."}, "notes": ["BoltzTraP2 interpolated the bands from 13338 irreducible k-points. The sums over the Fermi surface are at 300 K, without spin–orbit coupling. The plasma frequency is Drude's, unscreened. All electrons are taken to have one mean free path λ, which isn't calculated. Correlations that make electrons heavier are left out."], "structure": {"cell": {"a": 5.661, "b": 4.18, "c": 8.123, "beta": 108.93}, "sites": [["Ca", "2e", 0.2025, 0.25, 0.4249], ["Ca", "2e", 0.7208, 0.25, 0.9336], ["Rh", "2e", 0.1633, 0.25, 0.7778], ["Cu", "2e", 0.6536, 0.25, 0.2812]], "relaxed_in": "r²SCAN", "starting_structure": "a calculated one from the Alexandria database"}, "values": {"plasma_frequency_eV": 2.63, "rms_fermi_velocity_1e5_m_per_s": 4.0, "resistivity_times_mean_free_path_1e-16_ohm_m2": 31.5, "lowest_plasma_frequency_eV": 2.25, "highest_plasma_frequency_eV": 2.89, "resistivity_times_mean_free_path_along_best_axis_1e-16_ohm_m2": 23.7, "resistivity_times_mean_free_path_along_worst_axis_1e-16_ohm_m2": 53.0}, "ground_state": {"method": "r²SCAN", "program": "dft", "energy_above_hull_meV_per_atom": 35, "magnetic_order": "none"}, "notes_on_the_results": {"notes": ["The plasma frequency is 2.89 eV along b, 2.72 at 18° from a and 2.25 at 18° from the normal to the ab plane, with a root mean square of 2.63. On their own k-mesh, these sums have 0.38 states per eV and atom at the Fermi level.", "The resistivity times λ is 23.7 × 10⁻¹⁶ Ω m² along b, 29.2 at 18° from a and 53.0 at 18° from the normal to the ab plane, with a harmonic mean of 31.5."]}, "run_times": {"this_property": ["r²SCAN single point with band energies, 24 runs (8 atoms, 240 k-points): from 9 s (bands at 320 k-points) to 53 s (bands at 1,482 k-points) on 16 vCPUs, summing to 11 min.", "BoltzTraP2, band interpolation and Boltzmann transport, 4 runs (8 atoms, 4 bands): from 5 s (320 irreducible k-points) to 23 s (2,358 irreducible k-points) on 4 vCPUs (Intel Xeon), summing to 39 s.", "BoltzTraP2, band interpolation and Boltzmann transport, 2 runs (8 atoms, 4 bands): 92 s (6,315 irreducible k-points) and 8.2 min (13,338 irreducible k-points) on 32 vCPUs (AMD EPYC).", "Together these used 8.2 vCPU-hours."]}}